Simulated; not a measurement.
{"formula": "Li2ZrO3", "space_group": "C2/c", "property": "relaxed structure and ground state", "method": {"name": "r²SCAN", "program": "ABINIT 10.8.3", "in_general": "The crystal is relaxed with density functional theory in ABINIT, a plane-wave PAW code, using r²SCAN, a meta-GGA functional, with spin. DFT starts from a learned potential's guess (PET-MAD or PET-OMat) where that lies near the starting structure, and from the starting structure too where the guess goes far. A few collinear magnetic orders are tried wherever a moment survives, and the relaxation keeps the starting symmetry unless such an order lowers it. All this is at 0 K, for perfectly ordered crystals, without zero-point energy, spin–orbit coupling, a Hubbard U or long-range dispersion forces. ABINIT's PAW files are the JTH set, which was made with PBE.", "caveats": ["With this program's PAW files, the formation energies of some oxides, nitrides and fluorides lay 0.04 to 0.07 eV per atom from another program's in tests."]}, "structure": {"cell": {"a": 5.375, "b": 9.034, "c": 5.397, "beta": 112.07}, "sites": [["Li", "4e", 0, 0.2413, 0.25], ["Li", "4e", 0, 0.9249, 0.25], ["Zr", "4e", 0, 0.5913, 0.25], ["O", "4c", 0.25, 0.25, 0], ["O", "8f", 0.2305, 0.4244, 0.5128]], "relaxed_in": "r²SCAN", "starting_structure": "a calculated one from the Materials Project", "before_relaxation": {"space_group": "C2/c", "cell": {"a": 5.349, "b": 9.029, "c": 5.385, "beta": 111.78}, "sites": [["Li", "4e", 0, 0.2403, 0.25], ["Li", "4e", 0, 0.9242, 0.25], ["Zr", "4e", 0, 0.5913, 0.25], ["O", "4c", 0.25, 0.25, 0], ["O", "8f", 0.2321, 0.4241, 0.5117]]}}, "values": {"volume_Å3_per_atom": 10.12, "density_g_per_cm3": 4.19, "formation_energy_eV_per_atom": -2.96, "band_gap_eV": 4.47, "least_direct_gap_eV": 4.49, "magnetic_order": "none"}, "notes_on_the_results": {"notes": ["Relaxed Li₂ZrO₃: space group C2/c, 12 atoms in the primitive cell, 10.12 Å³ per atom, 4.19 g/cm³", "Neighbours: Li1 has 6 O (2 at 2.14, 2 at 2.23 and 2 at 2.24 Å) [LiO₆ octahedron, angles 84 to 95°]. Li2 has 6 O (2 at 2.05, 2 at 2.18 and 2 at 2.38 Å) [LiO₆ octahedron, uneven bonds, angles 86 to 97°]. Zr has 6 O (2 at 2.08, 2 at 2.09 and 2 at 2.12 Å) [ZrO₆ octahedron, angles 83 to 93°]. O1 has 2 Zr at 2.08 Å and 4 Li (2 at 2.18 and 2 at 2.24 Å). O2 has 4 Li at 2.05 to 2.38 Å and 2 Zr at 2.09 and 2.12 Å. The shortest Li–Li distance is 2.86 Å, Li–Zr 3.01 Å and Zr–Zr 3.16 Å.", "Formation energy: −2.960 eV per atom, from bcc Li (space group Im-3m), ω-Zr (space group P6/mmm, lower in r²SCAN than its usual form) and O₂ molecules.", "Magnetism: no moments survive from a start with parallel spins.", "Band gap (r²SCAN): 4.47 eV, indirect, from Γ to the zone-boundary point k = (0, 1, 0). The least direct gap is 4.49 eV, at the zone-boundary point k = (0, 1, 0). Here k is in the reciprocal axes of the conventional cell."]}, "run_times": {"this_calculation": ["ABINIT, r²SCAN single point, 2 runs (12 atoms): 66 s (36 k-points, spin-polarised, light settings) and 98 s (180 k-points) on 16 vCPUs (Intel Xeon).", "The learned potential PET-OMat, finite-difference Hessian to precondition DFT's relaxation (12 atoms): 10 s on 4 vCPUs (Intel Xeon).", "ABINIT, r²SCAN relaxation (12 atoms, 36 k-points, 2 steps): 71 s on 16 vCPUs (Intel Xeon).", "ABINIT, r²SCAN single point with band energies (12 atoms, 84 k-points, bands at 160 k-points): 1.8 min on 16 vCPUs (Intel Xeon).", "Together these used 92 vCPU-minutes."]}}